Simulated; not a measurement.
{"formula": "Mg3Al13", "space_group": "Amm2", "property": "electric field gradients and quadrupole couplings", "method": {"name": "r²SCAN", "program": "dft", "known_error": "In our tests on 74 crystals, 83 quadrupole couplings of various elements lay typically 10% from the measured ones, and within 25% four times in five, though small ones can be far off."}, "caution": "Some of these results are doubtful; see the notes after them.", "values": {"sites": null}, "structure": {"cell": {"a": 8.19, "b": 8.147, "c": 8.146}, "sites": [["Mg", "2a", 0, 0, 0], ["Mg", "4c", 0.253, 0, 0.2545], ["Al", "2a", 0, 0, 0.5057], ["Al", "2b", 0.5, 0, -0.0012], ["Al", "2b", 0.5, 0, 0.5082], ["Al", "4c", 0.2521, 0, 0.7517], ["Al", "4d", 0, 0.2464, 0.7518], ["Al", "4e", 0.5, 0.2454, 0.7542], ["Al", "8f", 0.2526, 0.2483, 0.5033]], "relaxed_in": "r²SCAN", "starting_structure": "a calculated one from the Alexandria database"}, "ground_state": {"method": "r²SCAN", "program": "dft", "energy_above_hull_meV_per_atom": 31, "magnetic_order": "none"}, "notes_on_the_results": {"notes": ["The gradients are for atoms at rest. Vzz is the tensor's principal value of largest size, in 10²¹ V/m², and η its asymmetry. C_Q is the size of eQVzz/h, for ²⁷Al, which has spin 5/2 and Q = +146.6 mb (Stone, IAEA, INDC(NDS)-0833, 2021). A site's number counts its element's sites in the structure's order. None is given as a value, since a gradient at Al didn't settle.", "At Al1, Vzz = −0.197 along a and η = 0.55, so ²⁷Al has C_Q = 0.698 MHz and its highest NQR line at 0.199 MHz. A coarser mesh of k-points changes it by 19%.", "At Al2, Vzz = ±0.20 and η = 1.00, so ²⁷Al has C_Q = 0.723 MHz and its highest NQR line at 0.191 MHz. A coarser mesh of k-points changes it by 20%.", "The gradient at Al3 didn't settle, since its Vzz of about −0.10 changes by 0.07 on a coarser mesh of k-points.", "At Al4, Vzz = −0.31 at 16° to its shortest bond (to Al) and η = 0.21, so ²⁷Al has C_Q = 1.10 MHz and its highest NQR line at 0.327 MHz. A coarser mesh of k-points changes it by 18%.", "At Al5, Vzz = −0.63 towards a neighbouring Mg and η = 0.15, so ²⁷Al has C_Q = 2.23 MHz and its highest NQR line at 0.665 MHz.", "At Al6, Vzz = +0.140 at 53° to its shortest bond (to Al) and η = 0.96, so ²⁷Al has C_Q = 0.496 MHz and its highest NQR line at 0.132 MHz. A coarser mesh of k-points changes it by 20%.", "At Al7, Vzz = −0.61 at 19° to its shortest bond (to Mg) and η = 0.47, so ²⁷Al has C_Q = 2.15 MHz and its highest NQR line at 0.620 MHz. A coarser mesh of k-points changes it by 7%.", "By Löwdin's projections, Al4's p orbital along the axis of Vzz holds 0.74 electrons, and the two across it 0.67 each on average; Al5's p orbital along the axis of Vzz holds 0.93 electrons, and the two across it 0.74 each on average; Al7's p orbital along the axis of Vzz holds 0.89 electrons, and the two across it 0.71 each on average. These counts move charge from anions to cations, so they compare only between sites with like neighbours, and to about 0.03 electron. In our tests an imbalance of under 0.2 electron followed the gradient poorly.", "Vzz at other sites: Mg1 +0.10, Mg2 +0.24. Vzz at Mg is unsure, since it changes much with the k-points.", "At another element's site that isn't called unsure, a coarser mesh of k-points may change the gradient by up to a quarter, or by 0.04 × 10²¹ V/m² where it is small."]}, "run_times": {"this_property": ["r²SCAN single point with electric field gradients, 2 runs (16 atoms): 10 s (360 k-points) and 13 s (720 k-points) on 16 vCPUs (AMD EPYC).", "r²SCAN single point (16 atoms, 360 k-points): 13 s on 16 vCPUs (AMD EPYC).", "Together these used 9.6 vCPU-minutes."]}}